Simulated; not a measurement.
{"formula": "TiNiAs2", "space_group": "Pnma", "property": "band gap", "method": {"name": "HSE06, without phonons or spin–orbit coupling", "program": "dft", "known_error": "In our tests HSE06 closed several narrow gaps, of up to 0.3 eV, and an optical one of 0.75 eV. A zero can also be false where the real crystal has a lower symmetry."}, "structure": {"cell": {"a": 5.458, "b": 3.487, "c": 12.66}, "sites": [["Ti", "4c", 0.0114, 0.25, 0.1688], ["Ni", "4c", 0.0162, 0.25, 0.4095], ["As", "4c", 0.1488, 0.25, 0.6958], ["As", "4c", 0.1992, 0.25, 0.9618]], "relaxed_in": "r²SCAN", "starting_structure": "a calculated one from the Alexandria database"}, "values": {"band_gap_eV": 0.0}, "ground_state": {"method": "r²SCAN", "program": "dft", "energy_above_hull_meV_per_atom": 41, "band_gap_eV": 0.0, "magnetic_order": "none"}, "run_times": {"this_property": ["HSE06 single point with band energies (16 atoms, 72 k-points, bands at 11 k-points): 61 s on 16 vCPUs (AMD EPYC)."]}}